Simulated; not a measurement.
{"formula": "Fe4Rh", "space_group": "I4/m", "property": "orbital make-up of the electronic states", "method": {"name": "r²SCAN, with Löwdin's projections of the states", "program": "our DFT code", "known_error": "In our tests on 61 crystals, our DFT code and VASP agreed within 0.05 eV on a centre and 1 point on a share nine times in ten, but another choice of orbitals often changes a share by 10 to 60% of itself, and typically moves a centre by 0.1 eV, or by 0.3 for an early metal's d and 0.7 for a metal's p."}, "notes": ["Our DFT code projects the states on free atoms' orbitals, made orthogonal by Löwdin's method, and our own script averages over energy, so counts and shares are approximate.", "A shell's centre is the mean energy of the middle 80% of its filled states, over all its element's atoms, and its marks are the means around their 10% and 90% points. Its count includes its share of the bonds, so a formally empty shell has one too.", "Energies are from the Fermi level, and states are counted down to −12 eV. A shell may have gaps between its marks, so its centre is a mean and needn't be a level. Weight in a distant band can pull a mark far out, and the centre too.", "Densities of states are of both spins, and are converged to about 5%, except beside narrow peaks and in dips. Those at the Fermi level are averaged over about 0.1 eV, so beside a steep edge they take in its tail.", "The rest of the states lies in shells that aren't named, such as most elements' outer s, or in no orbital, as between the atoms. Most metals' empty p shells aren't projected on, so their neighbours' counts and shares take in part of that weight.", "The remaining notes are on the crystal's structure and ground state.", "r²SCAN puts the magnetic metals Cr, Fe and Co too low in energy beside many of their compounds, so one that has been made can seem unstable, most of all where that element is among its competing phases.", "r²SCAN can give a metal moments that are too large, or that the real one lacks, and can choose the wrong order."], "caution": "The crystal's structure or ground state is in some doubt; see the notes after the results.", "structure": {"cell": {"a": 6.52, "c": 2.912}, "sites": [["Fe", "8h", 0.1953, 0.3984, 0], ["Rh", "2a", 0, 0, 0]], "relaxed_in": "r²SCAN", "starting_structure": "a calculated one from the Alexandria database"}, "values": {"filled_shells": {"Fe 3d": {"electrons_per_atom": 6.7, "centre_eV": -2.61, "lower_mark_eV": -4.7, "upper_mark_eV": -0.8}, "Rh 4d": {"electrons_per_atom": 8.4, "centre_eV": -3.03, "lower_mark_eV": -5.1, "upper_mark_eV": -1.0}}, "states_at_the_fermi_level_per_eV_per_atom": 0.44, "mean_states_per_eV_per_atom_in_ranges_from_the_fermi_level": {"−1.5 to 0 eV": 1.25, "−0.3 to 0 eV": 0.62, "0 to 0.3 eV": 0.35, "0 to 1.5 eV": 0.56}, "shares_at_the_fermi_level_percent": {"Fe 3d": 71, "Rh 4d": 10, "the rest": 19}, "states_at_the_fermi_level_per_eV_per_atom_of_its_element": {"Fe 3d": 0.39, "Rh 4d": 0.23}}, "ground_state": {"method": "r²SCAN", "program": "our DFT code", "energy_above_hull_meV_per_atom": 7, "magnetic_order": "ferromagnetic"}, "repeats": [{"of": "the analysis of the shells", "report": ["Our own script projected VASP's r²SCAN states of our DFT code's structure on free atoms' orbitals, made orthogonal by Löwdin's method, so counts and shares are approximate.", "Filled states per atom, of the shells that this analysis covers, with their centre, and in brackets their mean energies around the 10% and the 90% mark: Fe 3d, 6.7 electrons at −2.61 eV (−4.70 to −0.78); Rh 4d, 8.4 electrons at −3.03 eV (−5.10 to −1.01).", "Energies are from the Fermi level, and states are counted down to −12 eV. A shell may have gaps between its marks, and a little weight in a distant band can pull either one far out."]}, {"of": "the analysis of the Fermi level", "report": ["Our own script projected VASP's r²SCAN states of our DFT code's structure on free atoms' orbitals, made orthogonal by Löwdin's method, so counts and shares are approximate.", "States at the Fermi level, per eV and per atom of each element: Fe 3d 0.395 and Rh 4d 0.230. So the states there are 71% Fe 3d, 10% Rh 4d and 18% in other orbitals.", "All the states, of both spins, per eV and atom: 0.442 at the Fermi level. Below it they average 0.619 over 0.3 eV and 1.253 over 1.5 eV, and above it 0.343 and 0.558.", "Within 1.5 eV of the Fermi level, and averaged over about 0.1 eV, that density is highest (1.72) at −1.35 eV. It is lowest (0.33) at +0.25 eV."]}], "notes_on_the_results": {"notes": ["Within 1.5 eV of the Fermi level the density of states, per eV and atom and averaged over about 0.1 eV, is highest (1.71) at −1.35 eV. Within 1.5 eV of the Fermi level it is lowest (0.32) at +0.25 eV.", "The remaining notes are on the crystal's structure and ground state.", "The ground state leaves out spin–orbit coupling, which is strong on Rh, and can change or remove the moments, and with them the order and any gap."]}, "run_times": {"this_property": ["Our DFT code, r²SCAN single point with density of states (5 atoms, 13×13×13 k-mesh, 25×25×25 k-mesh for the density of states, spin-polarised): 71 s on 16 vCPUs (AMD EPYC)."]}}